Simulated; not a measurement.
{"material": "amorphous SiO₂/largely crystalline HfO₂ with an oxide layer of 50% Li and 50% Sr", "family": "dipole layers between amorphous silica and largely crystalline hafnia", "design": {"dopant": "Sr", "codopant": "Li", "share": 50}, "added_cations_1e14_per_cm2": {"Li": 3.63, "Sr": 3.63}, "method": "Learned potentials made this structure. NEP89 quenched the two films, and PET-MAD relaxed them, and then, with every mass set to 25 u, melted the middle of the stack at 5000 K, held it at 3200 K for 4.5 ps, cooled it to 1400 K in 9 ps and then to 100 K, and relaxed it. r²SCAN at 500 eV (PAW, Γ point, dipole correction) then relaxed it for up to 12 steps, towards 0.12 eV/Å. Atoms tagged 0 stayed where the potentials put them, and those tagged 2 moved as one body. The undoped stacks' and crystalline oxides' values were calculated beforehand in the DFT code, with the same PAW files. A threshold shift is the vacuum step of a blank, which is the same stack with a layer of HfO₂, less this stack's.", "check_against_measurements": "This method missed its check: for six elements, differences between mean shifts were 0.32 V off, where 0.25 was allowed and predicting no change gives 0.44. That supports a large change's direction, and not its size. The other quantities are unchecked. No measured shift was compared for Li. Measured with Sr alone, in other stacks: the most negative of five caps of unknown dose (Kirsch et al., Applied Physics Letters, 2008), whose shifts were 0.25 to 0.6 V in size (Sivasubramani et al., VLSI Symposium 2007).", "limits": "There is no silicon channel, gate metal or fixed charge, and the layer was put at the interface by hand. The potentials have no explicit long-range electrostatics. PET-MAD's energies favour large dipoles more than r²SCAN's do, so it probably exaggerates differences between layers. The slab's free faces can set its gap. The melt's height is fixed by an assumed volume for each oxide, which the added thickness mostly repeats.", "note": "This is one small glass. Its step scatters from glass to glass by 0.6 to 1.2 V, depending on the layer, so only the mean of many is a prediction. A state's shares are as the DFT code divides it among the atoms, and another division would give other shares.", "zero_of_the_shifts": "The blank only adds HfO₂ to HfO₂, which should shift nothing, yet its vacuum step lies 0.26 ± 0.05 V from that of the stack with no layer, for an unknown cause. So the zero of these shifts is unsure by about that much, and those from the blank were mostly more negative than the measured ones.", "threshold_shift_of_all_cells_V": {"mean": -0.884, "standard_error": 0.082, "cells": 128, "mean_from_the_stack_with_no_layer": -0.619}, "r2SCAN": {"vacuum_step_hafnia_less_silica_eV": 0.089, "slab_gap_eV": 4.046, "highest_filled_state_shares": {"O": 0.95, "Si": 0.0, "Hf": 0.04, "Sr": 0.0, "Li": 0.0}, "lowest_empty_state_shares": {"O": 0.68, "Si": 0.28, "Hf": 0.01, "Sr": 0.03, "Li": 0.01}, "threshold_shift_V": -1.88, "largest_force_left_eV_per_angstrom": 0.083, "dopants": {"Li": {"effective_coordination_number": 3.26, "oxygen_bond_angstrom": 1.959, "share_of_its_oxygens_on_Si": 0.23, "share_of_its_oxygens_on_Hf": 0.77}, "Sr": {"effective_coordination_number": 4.65, "oxygen_bond_angstrom": 2.489, "share_of_its_oxygens_on_Si": 0.5, "share_of_its_oxygens_on_Hf": 0.5}}, "Si_O_Si_bridges": 46, "oxygens_on_one_Si": 4, "O_O_bonds": 0}, "structure_from_the_learned_potentials": {"cell_angstrom": [10.5, 10.5, 28.0], "elements": "O O Si O Si O Si O O O O Si O Si O O Si O O O O O O Si O O O O Si O O O Si Si Si O O Si O O Si O Si O O Si Si O O Si O Si Si O Si Si O O O O O O O O O O O Si O O Si Si Hf O O Hf O Hf Hf O O O O O O Hf O Hf O O O O O Hf Hf O Hf Hf O O Hf Hf O O Hf Hf Hf O O Hf O Hf O O O O O O Hf Hf O O O Hf O Hf O O O O O O O O O O O O Hf O O O Hf Hf Sr Sr O O Sr O O Li Sr Li Li O O Li", "tags": "11100011000100101010111111001111011110100100110001010000101110011011010122222211221222221121222212211121121121211122221212121121112111112112112111111111111111", "positions_angstrom": [[8.704, 2.228, 12.569], [3.387, 5.523, 9.784], [0.518, 6.137, 10.649], [10.055, 2.446, 8.928], [4.059, 4.326, 5.978], [10.076, 6.903, 7.769], [3.243, 6.026, 11.302], [9.202, 0.47, 10.181], [9.13, 8.247, 5.891], [6.52, 6.773, 7.733], [8.006, 0.011, 5.823], [4.352, 8.775, 10.596], [5.602, 4.932, 5.912], [1.937, 6.441, 5.67], [1.183, 7.319, 9.723], [5.473, 0.71, 6.56], [5.934, 5.201, 12.222], [7.048, 4.171, 7.964], [6.36, 5.29, 10.596], [9.766, 10.467, 7.676], [10.26, 8.936, 11.172], [5.628, 8.106, 9.901], [3.544, 9.539, 9.414], [2.956, 0.564, 9.341], [4.939, 3.468, 9.373], [9.649, 6.55, 11.385], [3.003, 5.303, 5.132], [2.064, 6.485, 7.295], [0.114, 10.461, 10.814], [6.525, 3.735, 12.678], [2.168, 3.227, 9.342], [4.234, 5.114, 12.224], [3.913, 1.186, 6.404], [8.857, 7.98, 11.142], [6.469, 4.022, 9.514], [4.643, 9.813, 11.852], [1.69, 5.772, 11.747], [9.46, 9.825, 6.186], [7.445, 2.984, 10.308], [7.665, 1.368, 8.017], [1.809, 9.397, 5.927], [8.163, 7.889, 9.667], [6.841, 5.403, 6.909], [6.835, 9.361, 7.936], [7.976, 8.467, 12.353], [0.592, 3.347, 9.762], [6.793, 7.977, 8.791], [0.389, 10.054, 5.402], [3.007, 0.001, 5.695], [4.629, 0.997, 11.856], [3.948, 2.685, 5.686], [3.496, 4.124, 8.997], [1.074, 7.456, 8.13], [0.328, 6.162, 5.365], [9.141, 1.09, 8.692], [9.542, 6.713, 6.243], [3.867, 1.621, 13.099], [3.537, 4.511, 7.458], [3.846, 1.337, 10.46], [6.242, 1.289, 11.884], [0.201, 4.904, 9.653], [3.166, 1.264, 7.85], [1.465, 8.93, 7.49], [0.462, 2.987, 11.324], [3.569, 7.593, 11.354], [2.218, 7.992, 5.165], [0.284, 0.631, 12.318], [7.27, 2.539, 11.87], [8.254, 5.712, 6.13], [1.396, 0.377, 9.895], [6.946, 0.243, 7.066], [10.357, 2.231, 12.612], [9.79, 8.691, 22.431], [2.786, 2.194, 20.862], [8.035, 4.598, 22.858], [8.039, 0.784, 21.342], [9.784, 2.196, 20.859], [4.537, 0.784, 21.346], [1.894, 7.385, 15.617], [8.088, 0.92, 19.193], [2.786, 7.442, 20.846], [1.038, 9.836, 22.863], [9.354, 9.181, 17.874], [8.041, 9.84, 22.863], [9.788, 4.914, 21.043], [6.289, 8.693, 22.435], [6.287, 10.168, 21.053], [1.04, 6.029, 21.326], [3.154, 7.94, 14.313], [5.93, 6.316, 16.927], [4.535, 9.839, 22.868], [2.895, 6.33, 17.149], [9.793, 7.442, 20.843], [2.788, 3.447, 22.444], [6.287, 3.45, 22.439], [8.036, 2.154, 22.815], [2.772, 2.341, 18.644], [9.786, 3.448, 22.441], [9.789, 10.168, 21.047], [4.799, 10.311, 15.516], [4.586, 10.186, 17.464], [4.465, 4.913, 17.258], [4.539, 2.152, 22.819], [6.334, 1.31, 17.11], [6.181, 7.395, 18.608], [1.038, 0.783, 21.341], [9.772, 2.561, 18.496], [1.086, 6.168, 19.199], [1.038, 7.393, 22.801], [9.908, 7.434, 18.665], [1.038, 4.592, 22.859], [1.091, 4.949, 17.392], [1.064, 3.483, 18.945], [4.505, 8.691, 18.924], [6.288, 4.915, 21.038], [8.041, 7.4, 22.797], [6.283, 2.195, 20.858], [2.79, 4.912, 21.045], [2.827, 7.627, 18.767], [8.039, 6.033, 21.324], [6.306, 6.255, 13.33], [4.539, 4.596, 22.859], [8.05, 6.671, 19.102], [2.788, 8.69, 22.433], [0.905, 0.932, 19.161], [7.956, 10.463, 17.009], [1.034, 2.149, 22.816], [4.518, 6.172, 19.187], [6.513, 9.15, 17.626], [0.791, 9.232, 15.517], [6.29, 7.445, 20.845], [2.793, 8.892, 17.064], [4.712, 3.459, 18.621], [2.654, 0.918, 17.171], [1.082, 8.761, 18.936], [7.982, 3.499, 18.663], [4.542, 7.399, 22.797], [7.801, 9.964, 15.167], [6.43, 2.365, 18.817], [2.788, 10.167, 21.05], [0.107, 6.784, 16.943], [4.495, 0.985, 19.153], [4.538, 6.031, 21.324], [0.996, 10.136, 17.422], [9.566, 9.5, 13.85], [2.78, 10.347, 14.407], [5.016, 4.025, 15.579], [9.821, 1.044, 17.069], [2.914, 3.803, 14.165], [1.405, 5.418, 15.218], [10.053, 3.832, 16.905], [10.401, 4.042, 15.071], [5.943, 8.623, 14.016], [9.648, 10.351, 19.276], [5.5, 2.034, 15.517], [0.527, 2.71, 13.945], [2.714, 3.71, 17.053], [6.24, 5.417, 15.113]]}, "structure_after_r2SCAN": {"cell_angstrom": [10.5, 10.5, 28.0], "elements": "O O Si O Si O Si O O O O Si O Si O O Si O O O O O O Si O O O O Si O O O Si Si Si O O Si O O Si O Si O O Si Si O O Si O Si Si O Si Si O O O O O O O O O O O Si O O Si Si Hf O O Hf O Hf Hf O O O O O O Hf O Hf O O O O O Hf Hf O Hf Hf O O Hf Hf O O Hf Hf Hf O O Hf O Hf O O O O O O Hf Hf O O O Hf O Hf O O O O O O O O O O O O Hf O O O Hf Hf Sr Sr O O Sr O O Li Sr Li Li O O Li", "tags": "11100011000100101010111111001111011110100100110001010000101110011011010122222211221222221121222212211121121121211122221212121121112111112112112111111111111111", "positions_angstrom": [[8.66, 2.021, 12.464], [3.384, 5.478, 9.765], [0.509, 6.113, 10.622], [10.055, 2.446, 8.928], [4.059, 4.326, 5.978], [10.076, 6.903, 7.769], [3.227, 5.948, 11.297], [9.191, 0.429, 10.155], [9.13, 8.247, 5.891], [6.52, 6.773, 7.733], [8.006, 0.011, 5.823], [4.328, 8.707, 10.564], [5.602, 4.932, 5.912], [1.937, 6.441, 5.67], [1.184, 7.314, 9.718], [5.473, 0.71, 6.56], [5.887, 5.052, 12.207], [7.048, 4.171, 7.964], [6.334, 5.203, 10.59], [9.766, 10.467, 7.676], [10.211, 8.877, 11.14], [5.63, 8.081, 9.892], [3.546, 9.486, 9.368], [2.942, 0.507, 9.317], [4.927, 3.392, 9.332], [9.621, 6.483, 11.337], [3.003, 5.303, 5.132], [2.064, 6.485, 7.295], [0.107, 10.369, 10.738], [6.496, 3.585, 12.624], [2.161, 3.189, 9.338], [4.194, 4.983, 12.183], [3.913, 1.186, 6.404], [8.819, 7.908, 11.134], [6.451, 3.963, 9.495], [4.549, 9.727, 11.836], [1.668, 5.703, 11.706], [9.46, 9.825, 6.186], [7.422, 2.895, 10.254], [7.665, 1.368, 8.017], [1.809, 9.397, 5.927], [8.17, 7.854, 9.631], [6.841, 5.403, 6.909], [6.835, 9.361, 7.936], [7.886, 8.378, 12.303], [0.591, 3.35, 9.752], [6.793, 7.977, 8.791], [0.389, 10.054, 5.402], [3.007, 0.001, 5.695], [4.574, 0.898, 11.86], [3.948, 2.685, 5.686], [3.491, 4.08, 8.99], [1.074, 7.456, 8.13], [0.328, 6.162, 5.365], [9.141, 1.09, 8.692], [9.542, 6.713, 6.243], [3.845, 1.503, 13.127], [3.537, 4.511, 7.458], [3.772, 1.278, 10.477], [6.188, 1.163, 11.788], [0.218, 4.9, 9.59], [3.166, 1.264, 7.85], [1.465, 8.93, 7.49], [0.419, 3.01, 11.321], [3.583, 7.505, 11.318], [2.218, 7.992, 5.165], [0.348, 0.577, 12.201], [7.22, 2.403, 11.795], [8.254, 5.712, 6.13], [1.368, 0.287, 9.797], [6.946, 0.243, 7.066], [10.314, 2.126, 12.522], [9.358, 8.442, 22.171], [2.354, 1.944, 20.602], [7.603, 4.348, 22.598], [7.606, 0.534, 21.083], [9.352, 1.946, 20.599], [4.105, 0.534, 21.086], [1.444, 7.186, 15.354], [7.652, 0.673, 18.922], [2.354, 7.192, 20.586], [0.606, 9.586, 22.603], [8.931, 8.955, 17.627], [7.609, 9.59, 22.604], [9.356, 4.665, 20.783], [5.856, 8.443, 22.175], [5.854, 9.919, 20.794], [0.607, 5.78, 21.066], [2.727, 7.693, 14.053], [5.523, 6.12, 16.691], [4.102, 9.59, 22.608], [2.487, 6.111, 16.874], [9.361, 7.192, 20.583], [2.356, 3.198, 22.184], [5.855, 3.201, 22.179], [7.604, 1.904, 22.555], [2.37, 2.124, 18.392], [9.354, 3.198, 22.181], [9.357, 9.919, 20.787], [4.371, 10.045, 15.293], [4.149, 9.953, 17.246], [4.061, 4.705, 17.04], [4.107, 1.902, 22.559], [5.84, 1.043, 16.896], [5.761, 7.171, 18.379], [0.606, 0.533, 21.081], [9.364, 2.329, 18.213], [0.666, 5.932, 18.933], [0.606, 7.144, 22.542], [9.481, 7.208, 18.409], [0.606, 4.342, 22.599], [0.686, 4.728, 17.132], [0.656, 3.251, 18.672], [4.068, 8.462, 18.676], [5.856, 4.666, 20.778], [7.608, 7.15, 22.537], [5.851, 1.945, 20.599], [2.358, 4.662, 20.785], [2.39, 7.386, 18.512], [7.606, 5.783, 21.064], [6.256, 6.073, 13.335], [4.107, 4.347, 22.6], [7.626, 6.436, 18.846], [2.355, 8.441, 22.174], [0.449, 0.7, 18.889], [7.508, 10.256, 16.846], [0.601, 1.899, 22.556], [4.095, 5.941, 18.927], [6.087, 8.889, 17.357], [0.385, 9.068, 15.232], [5.858, 7.195, 20.585], [2.338, 8.658, 16.814], [4.28, 3.24, 18.406], [2.251, 0.69, 16.941], [0.657, 8.53, 18.687], [7.556, 3.241, 18.367], [4.109, 7.149, 22.537], [7.327, 9.888, 14.976], [5.988, 2.139, 18.568], [2.356, 9.917, 20.79], [-0.314, 6.572, 16.688], [4.058, 0.754, 18.915], [4.106, 5.781, 21.064], [0.582, 9.911, 17.172], [9.175, 9.806, 13.74], [2.422, 10.105, 14.104], [4.696, 3.819, 15.402], [9.392, 0.822, 16.775], [2.65, 3.659, 14.056], [0.986, 5.214, 14.968], [9.641, 3.623, 16.643], [10.037, 3.924, 14.833], [5.683, 8.352, 14.057], [9.243, 10.125, 19.033], [5.048, 1.558, 15.148], [0.373, 2.508, 13.927], [2.325, 3.496, 16.785], [6.038, 5.142, 15.077]]}, "run_times": ["melt and quench of 2 cells with the learned potential PET-MAD, 64 runs (158 atoms): 2,682 to 5,552 s each on 4 vCPUs (AMD EPYC, Intel Xeon).", "r²SCAN relaxation, 128 runs (158 atoms): 75 to 1,528 s each on 16 vCPUs (AMD EPYC, Intel Xeon).", "HSE06 single point, 4 runs (158 atoms): 374 to 922 s each on 16 vCPUs (AMD EPYC, Intel Xeon)."]}